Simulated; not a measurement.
{"formula": "Na3MoCl6", "space_group": "P-31c", "property": "refractive index and optical absorption", "method": {"name": "r²SCAN+U+rVV10 by independent particles, moved to HSE06's gap, without excitons, local fields, phonons or spin–orbit coupling", "program": "dft", "known_error": "We have no test on magnets, and in our tests on 54 other crystals with direct gaps over 1.2 eV, it missed the refractive index measured below the gap by 3% on average."}, "notes": ["In a magnet one shift for all transitions is crude, and those within an ion's own shell, which colour many such crystals, are missing.", "The onsets share the error of HSE06's gap. In our one test on a magnet of a 4d or 5d metal HSE06's gap was about 2 eV wider than the measured one, and in 44 magnetic insulators of 3d metals it missed by 0.7 eV on average.", "Coordinates of k are in the reciprocal axes of the conventional cell.", "The remaining notes are on the crystal's structure and ground state.", "r²SCAN+U+rVV10 can choose the wrong magnetic order, or give one to a crystal that really has none."], "caution": "The crystal's structure or ground state is in some doubt; see the notes after the results.", "structure": {"cell": {"a": 6.79, "c": 12.215}, "sites": [["Na", "2a", 0, 0, 0.25], ["Na", "4f", "1/3", "2/3", 0.5377], ["Mo", "2c", "1/3", "2/3", 0.25], ["Cl", "12i", 0.0464, 0.3658, 0.1298]], "relaxed_in": "r²SCAN+U+rVV10 (U = 2.7 eV on Mo)", "starting_structure": "a measured one from the Crystallography Open Database"}, "values": {"refractive_index_at_long_wavelengths": 1.74, "electronic_permittivity": 3.04, "refractive_index_at_589_nm": 1.78, "refractive_index_at_589_nm_by_polarisation": {"across c": 1.78, "along c": 1.79}, "birefringence_at_long_wavelengths": 0.013, "birefringence_at_589_nm": 0.015, "abbe_number": 29, "onset_of_direct_absorption_at_1_per_μm_eV": 4.21, "onset_above_band_gap_eV": 0.44, "onset_of_direct_absorption_at_10_per_μm_eV": 5.33, "direct_absorption_at_589_nm_per_μm": 0, "efficiency_of_an_ideal_solar_cell_0.5_μm_thick_by_direct_absorption_percent": 0.0}, "measured": ["Measured: refractive index 1.662 (single crystal, greatest principal value, grain section value).", "Measured: refractive index 1.646 (single crystal, least principal value, grain section value)."], "ground_state": {"method": "r²SCAN+U+rVV10", "program": "dft", "energy_above_hull_meV_per_atom": 0, "magnetic_order": "ferromagnetic", "kind_of_order_is_decided_in_this_method": false}, "notes_on_the_results": {"notes": ["Every transition is moved up by 0.16 eV, which makes the least direct gap 4.06 eV, as in HSE06. The band gap in HSE06 is 3.78 eV, and without a phonon or the flip of a spin nothing is absorbed between the two.", "The transition across r²SCAN+U+rVV10's least direct gap, at a point near k = (0.48, −0.22, 0.3), is forbidden or nearly so: its Kane energy 2|p|²/m is under 0.01 eV. The first transition at that point whose mean Kane energy is 1 eV or more lies 1.57 eV higher.", "The polarisations' onsets lie close together: their spread, from where one reaches 1 per μm to where all do, is 0.03 eV.", "Up to 11 eV, the mean ε₂, smoothed, has peaks of 0.27 at 4.4 eV, 3.1 at 6.0 eV, 3.4 at 6.7 eV and 2.2 at 8.0 eV.", "The remaining notes are on the crystal's structure and ground state.", "The magnetic order is undecided, since the lowest states are too close to rank with confidence.", "The gap depends on the order: in r²SCAN+U+rVV10 and on the same k-points, another state, with opposed spins and no net moment, has a gap that is 0.19 eV wider.", "The gap in r²SCAN+U+rVV10 may be too narrow, but a U on Mo or W can also open a gap in a crystal that is really a metal."]}, "run_times": {"this_property": ["HSE06 single point with band energies (20 atoms, 12 k-points, bands at 4 k-points, spin-polarised): 55 s on 16 vCPUs (AMD EPYC).", "PBEsol+U single point (20 atoms, 12 k-points, spin-polarised): 10 s on 4 vCPUs (AMD EPYC).", "HSE06 single point (20 atoms, 12 k-points, spin-polarised): 90 s on 16 vCPUs (AMD EPYC).", "r²SCAN+U+rVV10 single point with independent-particle optics, 2 runs (20 atoms, 75 k-points, spin-polarised): 43 s (1 k-point for the optics, 55 empty bands) and 4.6 min (100 empty bands) on 16 vCPUs (AMD EPYC).", "Together these used 2.1 vCPU-hours."]}}